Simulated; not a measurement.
{"formula": "CsNa2HgF6", "space_group": "C2/m", "property": "effective masses", "method": {"name": "r²SCAN without spin–orbit coupling or phonons, as the bare bands' conductivity masses, averaged over each edge's carriers at 300 K", "program": "The DFT code and BoltzTraP2 26.3.1"}, "notes": ["A carrier's mass is the harmonic mean over directions.", "The distance to the next band is the least at one k-point, among the states within 0.1 eV of the edge.", "Spin–orbit coupling on its heavy atoms can change the masses markedly.", "The moments are held in their order, which a real crystal may have lost at 300 K. Another order, even of nearly the same energy, can halve or double a heavy mass.", "Values are capped at 50 mₑ. A heavier mass is only rough, and the interpolation's noise can make it far too light.", "The remaining notes are on the crystal's structure and ground state.", "r²SCAN can choose the wrong magnetic order, or give one to a crystal that really has none."], "caution": "Some of these results are doubtful; see the notes after them.", "structure": {"cell": {"a": 7.42, "b": 8.481, "c": 5.288, "beta": 107.12}, "sites": [["Cs", "2a", 0, 0, 0], ["Na", "4f", 0.25, 0.25, 0.5], ["Hg", "2b", 0, 0.5, 0], ["F", "4i", 0.2249, 0, 0.6187], ["F", "8j", 0.0804, 0.318, 0.7887]], "relaxed_in": "r²SCAN", "starting_structure": "a calculated one from the Alexandria database"}, "values": {"electron_mass_mₑ": "over 50", "electron_masses_by_direction_mₑ": {"along c": "over 50", "along b": "over 50", "normal to the bc plane": "over 50"}, "electron_density_of_states_mass_mₑ": 36, "effective_density_of_conduction_states_at_300_K_per_cm3": 5.4e+21, "distance_to_the_next_conduction_band_of_its_spin_eV": 3.79, "hole_mass_mₑ": 9.0, "hole_masses_by_direction_mₑ": {"at 7° from [101]": 3.4, "at 13° from [10−1]": 46, "along b": "over 50"}, "hole_density_of_states_mass_mₑ": 19, "effective_density_of_valence_states_at_300_K_per_cm3": 2.1e+21, "distance_to_the_next_valence_band_of_its_spin_eV": 0.14}, "ground_state": {"method": "r²SCAN", "program": "dft", "energy_above_hull_meV_per_atom": 67, "magnetic_order": "antiferromagnetic", "kind_of_order_is_decided_in_this_method": false}, "notes_on_the_results": {"notes": ["Electrons: 1100 mₑ along c, 11000 along b and 16000 normal to the bc plane, with a harmonic mean of 2800. Their density-of-states mass, with all bands and valleys, is 35.8 mₑ. At the edge's own wavevector, the next band of its spin lies 4.75 eV higher. Among the states within 0.1 eV of the edge, that vertical distance falls to about 3.79 eV.", "Holes: 3.35 mₑ at 7° from [101], 46.3 at 13° from [10−1] and 71 along b, with a harmonic mean of 8.97. Their density-of-states mass, with all bands and valleys, is 19.2 mₑ. At the edge's own wavevector, the next band of its spin lies 0.22 eV lower. Among the states within 0.1 eV of the edge, that vertical distance falls to about 0.14 eV.", "The gap of these bands, 0.56 eV, is well under HSE06's, 1.73, so their edges may be other states than the real ones, or have other shapes.", "The magnetic cell is twice as large as the crystal's primitive cell. That folds the bands, so the next band can be the same one, brought from another wavevector.", "The remaining notes are on the crystal's structure and ground state.", "The magnetic order is undecided, since the lowest states are too close to rank with confidence.", "The gap depends on the order: in r²SCAN and on the same k-points, another state, with a net moment of 1.0 μB per formula unit, has a gap that is 0.11 eV narrower.", "At its size, the gap in r²SCAN is typically 20 to 40% too narrow, by our tests, and can be under half the real one."], "on_the_method": {"known_error": "We have no test on magnets or on bands as narrow as its electrons' and holes', whose masses depend strongly on the functional, and whose real carriers often hop as small polarons."}}, "run_times": {"this_property": ["r²SCAN single point with band energies, 6 runs (20 atoms, 144 k-points, spin-polarised): from 17 s (bands at 1 k-point) to 95 s (bands at 320 k-points) on 16 vCPUs (Intel Xeon), summing to 5.1 min.", "BoltzTraP2, band interpolation and Boltzmann transport (20 atoms, 8 bands, 393 irreducible k-points): 5 s on 4 vCPUs (Intel Xeon).", "Together these used 82 vCPU-minutes."]}}